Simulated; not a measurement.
{"formula": "Mg2AsN3", "space_group": "Cmc2_1", "property": "point defect", "of": {"defect": "As on N's site", "site": ["N", "8b", 0.1494, 0.1884, 0.4138]}, "method": {"name": "r²SCAN supercell at one k-point, searched from several starting structures in PBEsol, relaxed in VASP, given its energies by single points in our DFT code, corrected for its size, and set against HSE06's band edges", "program": "VASP 6.6.1 for the supercells' structures, with our DFT code for their energies, our DFT code for the band edges and the permittivity, and pydefect 0.10.1 for the correction", "known_error": "This sort of defect wasn't checked systematically, but donors' levels deeper than 0.1 eV were 0.4 eV from measured ones on average, and anion vacancies' 0.6 eV; formation energies were 0.5 eV off for Schottky and Frenkel pairs, nearly all in halides, and a like calculation of neutral oxygen vacancies was 0.8 eV off. All those tests but the oxygen vacancies' had VASP's energies for the supercells, and not our DFT code's. The cells weren't relaxed again in our DFT code, which would usually change the energies only slightly. A capture's relaxation and emission peak are more sensitive to that."}, "notes": ["The remaining notes are on the crystal's structure and ground state.", "The gap in r²SCAN is typically 20 to 30% too narrow, by our tests."], "caution": "Some of these results are doubtful; see the notes after them.", "structure": {"cell": {"a": 9.93, "b": 5.745, "c": 5.036}, "sites": [["Mg", "8b", 0.1661, 0.163, 0], ["As", "4a", 0, 0.3334, 0.5005], ["N", "4a", 0, 0.3675, 0.8674], ["N", "8b", 0.1494, 0.1884, 0.4138]], "relaxed_in": "r²SCAN", "starting_structure": "a calculated one, made by putting other elements into a structure from the Materials Project or the Crystallography Open Database and relaxing it with the learned potential PET-OMat"}, "values": {"host_band_gap_eV": 4.1, "stable_charges": null, "transition_levels": [{"charges": "+3/+2", "above_valence_band_eV": 0.1, "below_conduction_band_eV": 4.0}, {"charges": "+2/+1", "above_valence_band_eV": null, "below_conduction_band_eV": null}, {"charges": "+1/0", "above_valence_band_eV": null, "below_conduction_band_eV": null}, {"charges": "0/-2", "above_valence_band_eV": 3.8, "below_conduction_band_eV": 0.3}], "formation_energy_with_fermi_level_at_valence_band_top_eV": {"+4": null, "+3": null, "+2": null, "+1": 1.69, "0": 2.81, "-1": 7.2, "-2": 10.41}, "formation_energy_with_fermi_level_in_mid_gap_eV": 2.81, "growth_for_these_energies": {"chemical_potentials_from_elements_at_0_K_eV": {"As": -0.05, "N": -0.41}, "in_equilibrium_with": ["solid MgAs₄ from the Materials Project", "solid Mg₃AsN from the Materials Project"]}, "unpaired_electrons": {"+3": null, "+2": null, "+1": 1, "0": 0, "-2": 0}, "capture_of_a_carrier": {"charge_before": 1, "captures": "electron", "zero_phonon_line_eV": 2.99, "relaxation_energy_eV": 0.54, "mean_phonon_energy_meV": 62, "huang_rhys_factor": null, "classical_barrier_to_nonradiative_capture_eV": null, "emission_peak_if_radiative_eV": 2.44, "emission_width_at_300_K_eV": 0.47}}, "ground_state": {"method": "r²SCAN", "program": "our DFT code", "energy_above_hull_meV_per_atom": 0, "magnetic_order": "none"}, "notes_on_the_results": {"notes": ["Charges from +4 to −2 were calculated, in a supercell of 72 atoms whose images lie 9.9 Å apart. There, at one mean-value k-point, away from Γ, VASP relaxed 26 defect structures with PBEsol, and then, with r²SCAN, the best at each charge that the defect held. A relaxation stops, often at its first step in the second functional, once it is predicted to gain under 4 meV more in the first or 8 meV in the second, and that gain is counted. One that runs out of steps may have up to 50 meV left. The size correction (after Kumagai and Oba) uses a static permittivity of 7.6 to 10.5 by axis. Of two sites it is on the one that is lowest at a charge of 0, by 0.38 eV in PBEsol. Its other charges were started only there, and on another site its levels may differ.", "Aligned by the mean electrostatic potential, HSE06's valence-band top lies 0.63 eV below r²SCAN's, and its conduction-band bottom 0.19 eV above r²SCAN's, whose gap is 3.28 eV with the supercell's settings. Unless it is said below, a deep level stays put while those edges move, so its depth changes by that edge's shift.", "The formation energies and levels are from single points in our DFT code with r²SCAN, at the same k-point, on the structures that VASP relaxed: the perfect cell's and the defect's at charges of +4, +3, +2, +1, 0, −1 and −2, and also as the trapped hole distorts it. The elements' energies are our DFT code's too, as the chemical potentials are. The structures, the spins, the orbitals that decide which states count and the relaxation that follows a capture are VASP's. So are r²SCAN's own gap and band edges above.", "The level (0/−2) takes more than one electron at once (negative U), and there the charge −1 lies 0.59 eV higher.", "At a charge of 0, it has 1 As at 2.20 Å and 3 Mg at 2.38 to 2.50 Å, where N had 1 As at 1.76 Å and 3 Mg at 2.07 to 2.10 Å, and lies 0.3 Å off the site. At a charge of +1, with one unpaired electron and 62% of the atoms' spin on one As and one N, it has 1 As at 2.26 Å and 3 Mg at 2.39 to 2.58 Å, where N had 1 As at 1.76 Å and 3 Mg at 2.07 to 2.10 Å, and lies 0.4 Å off the site. At a charge of +2, with two unpaired electrons and 66% of the atoms' spin on one As and two N, it has 1 As at 2.31 Å and 3 Mg at 2.49 to 2.53 Å, where N had 1 As at 1.76 Å and 3 Mg at 2.07 to 2.10 Å, and lies 0.4 Å off the site, and one Mg atom has moved 0.7 Å away from the defect's site. At a charge of −2, it has 1 As at 2.29 Å and 4 Mg at 2.37 to 2.97 Å, where N had 1 As at 1.76 Å and 4 Mg at 2.07 to 2.96 Å, and one N atom has moved 0.9 Å away from the defect's site. At a charge of +3, with one unpaired electron and 63% of the atoms' spin on one As and one N, it has 1 N at 1.99 Å, where N had 1 As at 1.76 Å and 3 Mg at 2.07 to 2.10 Å (of which 3 Mg are now 2.48 to 2.59 Å away and 1 As is now 2.55 Å away), and lies 0.8 Å off the site, and 2 Mg atoms have moved 0.8 Å away from the defect's site.", "At a charge of +4 it or the atoms near it can rearrange, but the best such structure that was found didn't come out stable: it has 2 N at 1.95 Å, where N had 1 As at 1.76 Å and 3 Mg at 2.07 to 2.10 Å (of which 3 Mg are now 2.48 to 2.70 Å away and 1 As is now 2.77 Å away), and lies 1.2 Å off the site, and 2 Mg atoms have moved 0.8 to 1.0 Å away from the defect's site.", "By these energies the crystal can't form from N₂ at 1000 K and 1 bar (−1.03 eV for N), so the growth that needs the least of that gas is taken, whether or not it is the best.", "At a charge of +1 the defect can capture an electron from the conduction-band bottom, which frees 2.99 eV. The atoms then move, by 1.4 amu^½ Å in mass-weighted distance, and give 0.54 eV to phonons, so the emission peaks at 2.44 eV. Of that relaxation, 0.21 eV is the correction for the cell's size, mostly for the ions' polarisation beyond it. The motion and its forces are only those within the cell. By the forces that set off that motion, the phonons' mean energy is 62 meV. That makes the band 0.43 eV wide at half its height in the cold, and 0.47 eV at 300 K. The classical barrier to capture and the Huang–Rhys factor are too sensitive to the small forces that were left on the initial structure to be given. Any error in HSE06's gap passes into these energies. Stiff modes rule the phonons' mean energy, so a Huang–Rhys factor made from it would be a lower bound. In our tests in GaN, this method's emission peaks were 0.15 to 0.9 eV too low.", "The spin isn't settled, since with no unpaired electrons the charge of +2 lies only about 0.04 eV higher than with two. That near the valence-band top, and at so high a charge, (+3/+2) may not lie in the gap at all, given the error of the correction for the cell's size.", "Where this defect's charge is +4, an atom has left its site, or a carrier lies some way off, so the defect has no clear centre. The size correction's point charge is then put at whichever of several places, among the defect's parts, makes the correction largest. One point charge describes so extended a defect only roughly, so that energy and its levels are less sure.", "The size correction reaches 4.0 eV, so the energy at a charge of +4 and +3 is less sure. The level (+3/+2) lies inside r²SCAN's own valence band, and would leave the gap if it moved with that edge to HSE06's. Each charge's spin was chosen at a k-point that splits degenerate levels, and in PBEsol unless another came close there, so a higher one may be the true one. An electron that might trap itself beside it wasn't sought. Only the nearest neighbours are listed, so longer bonds may be left out. HSE06 often makes so wide a gap too narrow, by a few tenths of an eV or, in the widest, by over 2 eV, so levels may lie further from one edge or both than is given, and one just inside the true gap may be missed. The edges' error also passes into the formation energies of charged states, and of those with a shallow or localised carrier.", "With two or more holes, this defect may have a lower structure than the search found, since the atoms around it can then bond or move in more ways than were tried. So the values that this is likeliest to change aren't given, and the others are for the structures that were found."]}, "run_times": {"this_property": ["Our DFT code, r²SCAN single point (12 atoms, 72 k-points): 6 s on 4 vCPUs (Intel Xeon 6975P-C).", "Our DFT code, HSE06 single point with band energies (12 atoms, 36 k-points, bands at 3 k-points): 38 s on 16 vCPUs (Intel Xeon).", "Our DFT code, r²SCAN single point with band energies (12 atoms, 126 k-points, bands at 4 k-points): 8 s on 4 vCPUs (AMD EPYC 9R14).", "Our DFT code, r²SCAN DFPT Γ-point phonons, permittivity and Born charges with their ground state (12 atoms, 72 k-points, further k-points of its own for the field's response): 28 s on 16 vCPUs (AMD EPYC).", "pydefect, finite-size charge corrections, 37 runs: 2 to 5 s each on 4 vCPUs, summing to 84 s.", "Our DFT code, r²SCAN single point, 9 runs (72 atoms, 1 k-point): from 17 s to 2.5 min (spin-polarised, charged cell) on 4 vCPUs (Intel Xeon), summing to 12 min.", "Our DFT code, r²SCAN single point with band energies (12 atoms, 126 k-points, bands at 16 k-points): 14 s on 4 vCPUs (Intel Xeon).", "Its runs, timed or not, include those on the perfect crystal, and any on an element, but not those behind its hull of competing phases."]}}